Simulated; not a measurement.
{"formula": "Ti4Fe2Si5", "space_group": "Ibam", "property": "orbital make-up of the electronic states", "method": {"name": "r²SCAN, with Löwdin's projections of the states", "program": "our DFT code", "known_error": "In our tests on 61 crystals, our DFT code and VASP agreed within 0.05 eV on a centre and 1 point on a share nine times in ten, but another choice of orbitals often changes a share by 10 to 60% of itself, and typically moves a centre by 0.1 eV, or by 0.3 for an early metal's d and 0.7 for a metal's p."}, "notes": ["Our DFT code projects the states on free atoms' orbitals, made orthogonal by Löwdin's method, and our own script averages over energy, so counts and shares are approximate.", "A shell's centre is the mean energy of the middle 80% of its filled states, over all its element's atoms, and its marks are the means around their 10% and 90% points. Its count includes its share of the bonds, so a formally empty shell has one too.", "Energies are from the Fermi level, and states are counted down to −12 eV, or −17 for Ti 3d and Si 3p. A shell may have gaps between its marks, so its centre is a mean and needn't be a level. Weight in a distant band can pull a mark far out, and the centre too.", "Densities of states are of both spins, and are converged to about 5%, except beside narrow peaks and in dips. Those at the Fermi level are averaged over about 0.1 eV, so beside a steep edge they take in its tail.", "The rest of the states lies in shells that aren't named, such as most elements' outer s, or in no orbital, as between the atoms. Most metals' empty p shells aren't projected on, so their neighbours' counts and shares take in part of that weight.", "The remaining notes are on the crystal's structure and ground state.", "r²SCAN puts the magnetic metals Cr, Fe and Co too low in energy beside many of their compounds, so one that has been made can seem unstable, most of all where that element is among its competing phases.", "r²SCAN can give a metal moments that are too large, or that the real one lacks, and can choose the wrong order."], "structure": {"cell": {"a": 7.738, "b": 15.907, "c": 4.881}, "sites": [["Ti", "8j", 0.1097, 0.1409, 0], ["Ti", "8j", 0.2451, 0.4366, 0], ["Fe", "8g", 0, 0.3078, 0.25], ["Si", "4a", 0, 0, 0.25], ["Si", "8j", 0.0827, 0.5687, 0], ["Si", "8j", 0.2007, 0.7831, 0]], "relaxed_in": "r²SCAN", "starting_structure": "a calculated one from the Alexandria database"}, "values": {"filled_shells": {"Ti 3d": {"electrons_per_atom": 3.1, "centre_eV": -1.97, "lower_mark_eV": -5.6, "upper_mark_eV": -0.4}, "Fe 3d": {"electrons_per_atom": 6.8, "centre_eV": -2.94, "lower_mark_eV": -5.0, "upper_mark_eV": -1.0}, "Si 3p": {"electrons_per_atom": 3.0, "centre_eV": -3.86, "lower_mark_eV": -7.7, "upper_mark_eV": -1.5}}, "states_at_the_fermi_level_per_eV_per_atom": 0.46, "mean_states_per_eV_per_atom_in_ranges_from_the_fermi_level": {"−1.5 to 0 eV": 0.59, "−0.3 to 0 eV": 0.49, "0 to 0.3 eV": 0.46, "0 to 1.5 eV": 0.71}, "shares_at_the_fermi_level_percent": {"Ti 3d": 58, "Fe 3d": 23, "Si 3p": 11, "the rest": 7}, "states_at_the_fermi_level_per_eV_per_atom_of_its_element": {"Ti 3d": 0.75, "Fe 3d": 0.6, "Si 3p": 0.12}}, "ground_state": {"method": "r²SCAN", "program": "our DFT code", "energy_above_hull_meV_per_atom": 44, "magnetic_order": "antiferromagnetic"}, "notes_on_the_results": {"notes": ["Within 1.5 eV of the Fermi level the density of states, per eV and atom and averaged over about 0.1 eV, is highest (0.86) at +1.25 eV. Within 1.5 eV of the Fermi level it is lowest (0.46) at +0.20 eV."]}, "run_times": {"this_property": ["Our DFT code, r²SCAN single point with density of states (22 atoms, 8×8×8 k-mesh, 14×14×14 k-mesh for the density of states, spin-polarised): 12 min on 16 vCPUs (Intel Xeon)."]}}